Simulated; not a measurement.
{"formula": "Y3Ga5O12", "space_group": "Ia-3d", "property": "point defect", "of": {"defect": "interstitial Ga"}, "method": {"name": "DD-RSH-CAM supercell at one k-point, with the atoms held where r²SCAN left them after a search in PBEsol, and corrected for its size", "program": "VASP 6.6.1, with our DFT code for the band gap and the permittivities, and pydefect 0.10.1 for the correction", "known_error": "This sort of defect wasn't checked systematically, but donors' levels deeper than 0.1 eV were 0.4 eV from measured ones on average, and anion vacancies' 0.2 eV."}, "notes": ["Charges from +3 to +1 were calculated, in a supercell of 80 atoms whose images lie 10.6 Å apart. There, at one mean-value k-point, away from Γ, VASP relaxed nine defect structures with PBEsol, and then, with r²SCAN, the best at each charge that the defect held. A relaxation stops, often at its first step in the second functional, once it is predicted to gain under 4 meV more in the first or 8 meV in the second, and that gain is counted. One that runs out of steps may have up to 50 meV left. The size correction (after Kumagai and Oba) uses a static permittivity of 12.5.", "VASP then ran DD-RSH-CAM on four of the defect's structures and on the perfect cell, with the atoms held. Those are the states that were stable in r²SCAN or might become so, and the hybrid hasn't tested any other charge. The valence-band top is the perfect cell's highest level, moved by r²SCAN's step from its k-point to the true top, and the gap of 6.8 eV is DD-RSH-CAM's by our DFT code. DD-RSH-CAM's share of exact exchange falls from 100% at short range to 26% at long range, which is the inverse of the crystal's electronic permittivity, and is half way between at 0.3 Å.", "Only its likeliest places were calculated, so a lower one may have been missed. Only the nearest neighbours are listed, so longer bonds may be left out.", "The remaining notes are on the crystal's structure and ground state.", "The gap in r²SCAN is typically 20 to 30% too narrow, by our tests."], "caution": "Some of these results are doubtful; see the notes after them.", "structure": {"cell": {"a": 12.282}, "sites": [["Y", "24c", 0.125, 0, 0.25], ["Ga", "16a", 0, 0, 0], ["Ga", "24d", 0.375, 0, 0.25], ["O", "96h", 0.0276, 0.0552, 0.6499]], "relaxed_in": "r²SCAN", "starting_structure": "a measured one from the Crystallography Open Database"}, "values": {"host_band_gap_eV": 6.8, "stable_charges": [3, 1, 0], "further_charges_may_be_stable": true, "transition_levels": [{"charges": "+3/+1", "above_valence_band_eV": 5.13, "below_conduction_band_eV": 1.67}, {"charges": "+1/0", "above_valence_band_eV": 6.77, "below_conduction_band_eV": 0.03, "kind": "shallow donor"}]}, "ground_state": {"method": "r²SCAN", "program": "our DFT code", "energy_above_hull_meV_per_atom": 0, "magnetic_order": "none"}, "notes_on_the_results": {"notes": ["As the Fermi level rises through the gap, the defect's charge goes from +3 to +1, then 0. (+3/+1) lies 5.13 eV above the valence-band top and 1.67 eV below the conduction-band bottom. It takes more than one electron at once (negative U), and there the charge +2 lies 0.20 eV higher. (+1/0) is shallow: no supercell had that charge, and a hydrogen-like model with a calculated band mass of 0.35 free-electron masses binds it by roughly 0.03 eV. No negative state was found to be stable in the gap.", "Counting from the valence-band top, the study from r²SCAN's energies, in HSE06's gap of 5.3 eV, has (+3/+2) at 3.70 eV; (+2/+1) unsettled at 4.11 eV; (+1/0) shallow, about 0.03 eV from the conduction-band bottom by a hydrogen-like model. That puts (+3/+2) 1.65 eV below HSE06's conduction-band bottom. That study's energy at a charge of +2 isn't plain r²SCAN's, whose self-interaction tends to spread a carrier. The trapped electron's energy is taken from its orbital, as calculated in the same structure without that carrier. Not all of that study's levels are settled.", "At a charge of +3, it has 5 O at 1.79 to 2.10 Å, and one Ga atom has moved 1.3 Å away from it. At a charge of +1, it has 5 O at 1.80 to 2.13 Å, and one Ga atom has moved 1.3 Å away from it.", "With self-interaction taken out, the study in r²SCAN traps an electron 1.65 eV from the conduction-band bottom, at a charge of +2. Methods can differ by half an eV or more on such a carrier, even on one structure.", "No run was made at a charge of 0, so a deeper state there isn't ruled out. No run was made at a negative charge, since the search stops where PBEsol shows no level of the defect's own for more electrons, so such a state isn't ruled out.", "A shallow level's depth isn't the hybrid's own, since the model takes its mass and permittivity from the study in r²SCAN. In our tests on nine oxides of Zn, Cd or main-group metals, DD-RSH-CAM's gap was always wider than the measured one, by 0.7 eV on average. So this gap may be too wide, and levels may lie nearer one edge or both than is given."]}, "run_times": {"this_property": ["Our DFT code, r²SCAN DFPT permittivity and Born charges with their ground state (80 atoms, 3×3×3 k-mesh, further k-points of its own for the field's response): 5 s on one H100 GPU.", "Our DFT code, RPA@r²SCAN dielectric matrix at one q-point with its ground state (80 atoms, 1 k-point, 3,864 empty bands, 100 eV screening cutoff): 6.0 min on 16 vCPUs (AMD EPYC).", "Our DFT code, DD-RSH-CAM single point (80 atoms, 2×2×2 k-mesh): 4.6 min on 32 vCPUs (AMD EPYC).", "Our DFT code, r²SCAN single point (80 atoms, 3×3×3 k-mesh): 10 s on 16 vCPUs (AMD EPYC).", "Our DFT code, HSE06 single point (80 atoms, 2×2×2 k-mesh): 2.6 min on 32 vCPUs (AMD EPYC).", "Our DFT code, r²SCAN single point with band energies (80 atoms, 3×3×3 k-mesh, bands at 4 k-points): 16 s on 16 vCPUs (AMD EPYC).", "Our DFT code, r²SCAN DFPT Γ-point phonons, permittivity and Born charges with their ground state (80 atoms, 3×3×3 k-mesh, further k-points of its own for the field's response): 7.0 min on 16 vCPUs (AMD EPYC).", "pydefect, finite-size charge corrections, 24 runs: 2 to 3 s each on 4 vCPUs (AMD EPYC), summing to 62 s.", "Its runs, timed or not, include those on the perfect crystal, and the semilocal search for the defect's structures."]}}